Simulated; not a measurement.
{"formula": "C10H9NO", "space_group": "P2_1", "property": "effective masses", "method": {"name": "r²SCAN+rVV10 without spin–orbit coupling or phonons, as the bare bands' conductivity masses, averaged over each edge's carriers at 300 K", "program": "The DFT code and BoltzTraP2 26.3.1"}, "notes": ["A carrier's mass is the harmonic mean over directions.", "The distance to the next band is the least at one k-point, among the states within 0.1 eV of the edge.", "A density-of-states mass gives the effective density of states at 300 K, and can lie under the conductivity mass where a band isn't parabolic.", "Values are capped at 50 mₑ. A heavier mass is only rough, and the interpolation's noise can make it far too light.", "Coordinates of k are in the reciprocal axes of the conventional cell.", "The remaining notes are on the crystal's structure and ground state.", "In a crystal of molecules, the gap in r²SCAN+rVV10 was typically 35 to 45% narrower than by G₀W₀ in our tests."], "caution": "Some of these results are doubtful; see the notes after them.", "values": {"electron_mass_mₑ": 3.6, "electron_masses_by_direction_mₑ": {"along b": 1.5, "along a": 6.9, "normal to the ab plane": "over 50"}, "electron_density_of_states_mass_mₑ": 8.2, "effective_density_of_conduction_states_at_300_K_per_cm3": 5.9e+20, "conduction_bottom_at": "near k = (0, 0.41, 0.3)", "distance_to_the_next_conduction_band_eV": 0.0, "hole_mass_mₑ": 9.6, "hole_masses_by_direction_mₑ": {"along b": 4.3, "at 19° from c": 20, "at 19° from the normal to the bc plane": 31}, "hole_density_of_states_mass_mₑ": 7.6, "effective_density_of_valence_states_at_300_K_per_cm3": 5.2e+20, "valence_top_at": "Γ", "distance_to_the_next_valence_band_eV": 0.01}, "structure": {"cell": {"a": 7.089, "b": 5.411, "c": 10.179, "beta": 99.35}, "sites": [["C", "2a", 0.146, 0.0155, 0.3722], ["C", "2a", 0.1756, 0.0151, 0.5104], ["C", "2a", 0.2084, 0.8177, 0.3033], ["C", "2a", 0.2221, 0.2042, 0.0208], ["C", "2a", 0.2492, 0.0319, 0.8022], ["C", "2a", 0.2705, 0.8171, 0.5809], ["C", "2a", 0.2973, 0, 0.9529], ["C", "2a", 0.3013, 0.619, 0.3728], ["C", "2a", 0.3074, 0.8097, 0.7288], ["C", "2a", 0.3336, 0.6194, 0.5108], ["H", "2a", 0.0753, 0.1702, 0.3174], ["H", "2a", 0.095, 0.059, 0.7731], ["H", "2a", 0.1244, 0.1696, 0.5624], ["H", "2a", 0.1831, 0.8155, 0.1956], ["H", "2a", 0.2361, 0.8273, 0.9828], ["H", "2a", 0.3167, 0.1987, 0.77], ["H", "2a", 0.3462, 0.4638, 0.3182], ["H", "2a", 0.4085, 0.4682, 0.5664], ["H", "2a", 0.4517, 0.9923, 0.9865], ["O", "2a", 0.3815, 0.6299, 0.789], ["N", "2a", 0.1621, 0.3699, 0.0725]], "relaxed_in": "r²SCAN+rVV10", "starting_structure": "a measured one from the Crystallography Open Database"}, "ground_state": {"method": "r²SCAN+rVV10", "program": "dft", "energy_above_hull_meV_per_atom": 208, "magnetic_order": "none"}, "notes_on_the_results": {"notes": ["Electrons, whose edge lies at a point near k = (0, 0.41, 0.3): 1.47 mₑ along b, 6.93 along a and over 480 normal to the ab plane, with a harmonic mean of 3.63. Their density-of-states mass, with all bands and valleys, is 8.18 mₑ. At the edge's own wavevector, the next band lies 0.11 eV higher. Among the states within 0.1 eV of the edge, that vertical distance falls to zero.", "HSE06 puts the valence top near k = (0, 0.41, 0.3), so the holes' masses may differ from these.", "The remaining notes are on the crystal's structure and ground state.", "Its volume ends 9% smaller than in the measured structure from which it began. The calculation leaves out thermal and zero-point expansion."], "on_the_method": {"known_error": "We have no test on crystals of molecules or on bands as narrow as its electrons' and holes', whose masses depend strongly on the functional, and whose real carriers often hop as small polarons."}}, "run_times": {"this_property": ["r²SCAN+rVV10 single point with band energies, 7 runs (42 atoms, 32 k-points): from 6 s (bands at 1 k-point) to 33 s (bands at 320 k-points) on 16 vCPUs (AMD EPYC), summing to 2.8 min.", "BoltzTraP2, band interpolation and Boltzmann transport (42 atoms, 6 bands, 803 irreducible k-points): 26 s on 4 vCPUs (Intel Xeon).", "Together these used 47 vCPU-minutes."]}}